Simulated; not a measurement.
{"formula": "C12H12O4", "space_group": "P-1", "property": "relaxed structure and formation energy", "method": {"name": "r²SCAN+rVV10", "program": "dft", "known_error": "On molecular and organic crystals with hydrogen in our tests, none with a Hubbard U, it put 14 formation energies 0.1 eV per atom below their measured enthalpies, and made volumes 5% too small, on average. Its competing phases and elements may have used any of our builds. Put on one zero, their energies agreed within 0.13 meV per atom in nine of ten, but about one magnetic run in fifty ended in another state."}, "notes": ["The hull is built from a list of measured and predicted phases of these elements, in the same method. Most of those were relaxed by a learned potential and then loosely by DFT, which in a few left the potential's cell as it was.", "The formation energy leaves out zero-point energy, which matters with so much hydrogen.", "The cohesive energy is relative to free atoms, and not to free molecules.", "An organic compound can lie far above the hull and still keep, since its bonds change only over high barriers.", "The groups are judged by their atoms' distances, and leave out bonds to metals.", "A label such as C1 counts that element's sites, in the structure's order.", "The formation energy is relative to graphite, H₂ molecules and O₂ molecules.", "Our list of phases has no other structure of this formula, so none was compared.", "In a crystal of molecules, the gap in r²SCAN+rVV10 was typically 35 to 45% narrower than by G₀W₀ in our tests."], "structure": {"cell": {"a": 7.153, "b": 7.231, "c": 10.404, "alpha": 77.01, "beta": 76.12, "gamma": 73.85}, "sites": [["C", "2i", 0.0372, 0.0997, 0.1149], ["C", "2i", 0.053, 0.8745, 0.3765], ["C", "2i", 0.1133, 0.4668, 0.2279], ["C", "2i", 0.1207, 0.0074, 0.6571], ["C", "2i", 0.1287, 0.8969, 0.7844], ["C", "2i", 0.2153, 0.9817, 0.1479], ["C", "2i", 0.227, 0.8706, 0.2763], ["C", "2i", 0.2352, 0.4066, 0.714], ["C", "2i", 0.2684, 0.4776, 0.1016], ["C", "2i", 0.4061, 0.2722, 0.7644], ["C", "2i", 0.4107, 0.7467, 0.3119], ["C", "2i", 0.4331, 0.8325, 0.6578], ["H", "2i", 0.0291, 0.1858, 0.016], ["H", "2i", 0.0597, 0.7855, 0.4749], ["H", "2i", 0.0891, 0.3201, 0.2643], ["H", "2i", 0.1478, 0.5156, 0.3097], ["H", "2i", 0.2207, 0.4418, 0.02], ["H", "2i", 0.2947, 0.6241, 0.0705], ["H", "2i", 0.3486, 0.975, 0.0712], ["H", "2i", 0.4083, 0.3757, 0.1173], ["H", "2i", 0.3764, 0.191, 0.8651], ["H", "2i", 0.3973, 0.6596, 0.4121], ["H", "2i", 0.4444, 0.1101, 0.3359], ["H", "2i", 0.4832, 0.6987, 0.6142], ["O", "2i", 0.0685, 0.4037, 0.807], ["O", "2i", 0.237, 0.5111, 0.604], ["O", "2i", 0.3052, 0.9781, 0.5787], ["O", "2i", 0.3171, 0.7935, 0.7906]], "relaxed_in": "r²SCAN+rVV10", "before_relaxation": {"source": "a measured one from the Crystallography Open Database", "space_group": "P-1", "cell": {"a": 7.42, "b": 7.673, "c": 10.59, "alpha": 75.53, "beta": 74.09, "gamma": 70.64}, "sites": [["C", "2i", 0.0451, 0.0905, 0.1188], ["C", "2i", 0.0591, 0.871, 0.3746], ["C", "2i", 0.1079, 0.4665, 0.2287], ["C", "2i", 0.1115, 0.0142, 0.6589], ["C", "2i", 0.1183, 0.9071, 0.7834], ["C", "2i", 0.2202, 0.9754, 0.1512], ["C", "2i", 0.2311, 0.8664, 0.2768], ["C", "2i", 0.2359, 0.4072, 0.7132], ["C", "2i", 0.2637, 0.4778, 0.1056], ["C", "2i", 0.407, 0.2764, 0.7614], ["C", "2i", 0.4148, 0.7437, 0.3115], ["C", "2i", 0.4207, 0.8448, 0.6591], ["H", "2i", 0.0395, 0.1624, 0.0343], ["H", "2i", 0.0614, 0.7985, 0.4592], ["H", "2i", 0.0979, 0.3391, 0.2582], ["H", "2i", 0.1373, 0.5044, 0.2998], ["H", "2i", 0.2296, 0.4458, 0.0349], ["H", "2i", 0.2761, 0.6031, 0.08], ["H", "2i", 0.3347, 0.971, 0.0866], ["H", "2i", 0.3856, 0.3917, 0.1229], ["H", "2i", 0.3894, 0.2049, 0.8464], ["H", "2i", 0.4046, 0.6702, 0.3961], ["H", "2i", 0.4713, 0.1131, 0.3375], ["H", "2i", 0.4735, 0.7317, 0.6202], ["O", "2i", 0.0723, 0.4084, 0.8054], ["O", "2i", 0.2376, 0.503, 0.6049], ["O", "2i", 0.2963, 0.9869, 0.5806], ["O", "2i", 0.3076, 0.8079, 0.7897]]}}, "values": {"formation_energy_eV_per_atom": -0.269, "energy_above_hull_meV_per_atom": 235, "cohesive_energy_eV_per_atom": 4.98, "band_gap_eV": 2.25, "gap_is_direct": false, "least_direct_gap_eV": 2.36, "density_g_per_cm3": 1.48, "volume_Å3_per_atom": 8.83, "magnetic_order": "none", "covalent_groups_of_non_metals_per_formula_unit": {"C12H12O4": 1}, "dimensions_of_bonding": 0, "is_polar": false, "nearest_neighbours_Å": {"C–H": 1.08, "C–O": 1.22, "C–C": 1.35}, "neighbours": {"C1, C2, C6, C10 and C11": "1 H at 1.08 to 1.09 Å and 2 C at 1.35 to 1.46 Å (C–C–C 117 to 128°)", "C3": "2 H at 1.09 Å (108° apart), 1 O at 1.45 Å and 1 C at 1.50 Å (O–C–C 106°)", "C4 and C5": "1 O at 1.36 Å and 2 C at 1.37 to 1.39 Å", "C7": "3 C (1 at 1.40, 1 at 1.42 and 1 at 1.45 Å)", "C8": "2 O at 1.22 and 1.35 Å and 1 C at 1.46 Å", "C9": "3 H at 1.09 Å and 1 C at 1.50 Å", "C12": "2 H at 1.09 Å (113° apart) and 2 O at 1.43 and 1.44 Å (O–C–O 107°)", "H1, H2, H3, H4, H5, H6, H7, H8, H9, H10, H11 and H12": "1 C at 1.08 to 1.09 Å", "O1, O3 and O4": "2 C at 1.35 to 1.45 Å (106 to 117° apart)", "O2": "1 C at 1.22 Å"}, "lowest_mixture_of_other_formulas": [{"formula": "H2O", "space_group": "R-3", "share_of_atoms": 0.429, "formation_energy_eV_per_atom": -1.067, "structure_is_from": "the Materials Project"}, {"formula": "C", "share_of_atoms": 0.393}, {"formula": "CH4", "space_group": "I-43m", "share_of_atoms": 0.179, "formation_energy_eV_per_atom": -0.258, "structure_is_from": "the Materials Project"}], "energy_above_that_mixture_meV_per_atom": 235}, "measured": ["Measured at 294 K: a = 7.420 Å, b = 7.673 Å, c = 10.590 Å, α = 75.53°, β = 74.09° and γ = 70.64° (Acta Crystallographica E, 2007; COD 2213556). The relaxed volume is 8.2% smaller. In the measured cell, the relaxed fractional coordinates put every atom but H within 0.11 Å of its measured place, and every H within 0.26 Å. A measured place of H is often rough, above all where it was found with X-rays, which hardly see H and put it too near the atom that it is bonded to."], "notes_on_the_results": {"notes": ["DFT reaches this structure both by itself and after a learned potential has taken the relaxation's first steps. No distortion of lower symmetry was looked for, except any that an order of spins or orbitals brings, so the crystal may be unstable against one.", "Its volume ends 8% smaller than in the measured structure from which it began. The calculation leaves out thermal and zero-point expansion.", "The strongest bonds, judged by their lengths, form separate C₁₂H₁₂O₄ groups, and the shortest contact between those is H–O at 2.25 Å. Between atoms other than H it is O–O at 2.94 Å.", "No moments survive from a start with parallel spins.", "The band gap is indirect, from the zone-boundary point k = (0.5, 0, 0) to the zone-boundary point k = (0, 0.5, 0.5). The least direct gap lies at a point near k = (0.02, 0.51, 0.39). Here k is in the reciprocal axes of the conventional cell."]}, "run_times": {"relaxation_and_ground_state": ["The learned potential PET-MAD, first guess at the structure, which DFT may not use (56 atoms): 28 s on 4 vCPUs (Intel Xeon).", "r²SCAN+rVV10 single point, 2 runs (56 atoms, 18 k-points, spin-polarised): 6 to 15 s each on 16 vCPUs.", "r²SCAN+rVV10 relaxation, 5 runs (56 atoms): from 7 s (24 k-points, 2 steps) to 24 s (18 k-points, 7 steps) on 16 vCPUs, summing to 89 s.", "r²SCAN+rVV10 single point with band energies, 3 runs (56 atoms, 24 k-points): from 11 s (bands at 92 k-points) to 25 s (bands at 67 k-points) on 16 vCPUs, summing to 48 s.", "Together these used 44 vCPU-minutes."]}}